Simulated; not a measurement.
{"material": "amorphous Hf₇₁Al₂₉ oxynitride with 30% N", "nominal_atomic_percent": {"Al": 11.1, "Hf": 27.17, "N": 18.52, "O": 43.21}, "how_its_cells_were_made": "The learned potential PET-MAD-S 1.6 cooled 6 melts of about 102 atoms (starting temperature 4000 to 4500 K) at 88 to 98 K/ps, with its pressure corrected to DFT's, to 45% of their starting temperature, and then to 300 K in a few ps. VASP, in r²SCAN+rVV10 without spin, then relaxed each glass's atoms and volume at 0 K. Springs kept the hot anions from pairing. So fast a quench leaves more disorder than a real glass has, and the composition may really crystallise or unmix.", "cell": "Number 3 of 6. One cell's values scatter about the glass's.", "atoms_in_the_cell": {"Al": 12, "Hf": 26, "N": 18, "O": 43}, "structure": {"method": "A learned potential's quench, last relaxed in r²SCAN+rVV10 by our DFT code.", "cubic_cell_side_angstrom": 10.618, "positions_angstrom": {"Al": [[8.6, 6.12, 4.12], [2.15, 10.27, 2.8], [3.19, 7.99, 9.05], [6.26, 8.18, 3.51], [8.67, 7.5, 1.62], [7.14, 9.9, 0.67], [6.68, 7.03, 6.25], [8.57, 3.05, 9.64], [9.37, 3.09, 1.79], [10.57, 2.14, 7.47], [0.34, 8.09, 3.67], [5.89, 9.58, 8.28]], "Hf": [[0.96, 5.1, 2.66], [0.54, 5.6, 9.9], [3.77, 10.55, 10.51], [6.29, 1.82, 0.98], [8.97, 4.74, 7.24], [3.6, 5.44, 7.78], [3.37, 7.03, 2.22], [6.58, 4.92, 1.31], [1.71, 3.31, 5.41], [7.33, 10.05, 5.77], [0.92, 1.2, 10.61], [4.53, 5.05, 4.64], [6.04, 2.48, 7.34], [4.1, 8.23, 5.8], [8.85, 0.01, 8.81], [9.44, 0.24, 2.81], [0.24, 10.51, 5.72], [4.71, 0.93, 4.54], [8.49, 7.31, 8.96], [5.64, 7.55, 10.53], [0.77, 7.86, 7.34], [2.85, 0.43, 7.44], [0.79, 8.57, 0.74], [3.7, 2.98, 2.42], [7.1, 3.06, 4.25], [3.56, 3.13, 9.9]], "N": [[3.04, 5.07, 2.95], [4.06, 9.63, 8.69], [10.21, 6.39, 8.06], [7.84, 3.28, 0.74], [7.56, 7.54, 4.7], [7.06, 8.89, 9.65], [2.77, 7.41, 7.21], [7.86, 3.14, 7.95], [1.94, 8.43, 2.83], [9.85, 8.78, 2.31], [4.96, 3.61, 0.87], [2.28, 4.74, 9.22], [5.95, 8.67, 6.7], [1.39, 1.55, 6.39], [5.69, 2.08, 3.01], [4.58, 7.35, 3.92], [2.49, 1.38, 9.24], [1.93, 10.33, 0.93]], "O": [[4.71, 3.77, 8.27], [4.45, 1.32, 6.63], [1.43, 7.81, 9.46], [10.24, 1.6, 1.47], [9.05, 8.88, 7.73], [2.84, 4.87, 5.99], [10.05, 1.89, 9.19], [8.26, 5.94, 2.36], [1.41, 6.5, 1.11], [5.02, 1.56, 9.9], [6.76, 1.39, 5.43], [8.79, 2.47, 3.36], [5.44, 10.33, 0.95], [0.39, 8.46, 5.4], [3.3, 10.02, 5.44], [7.02, 8.31, 1.74], [7.55, 6.25, 7.53], [3.65, 8.27, 0.34], [5.8, 3.71, 5.76], [3.41, 0.83, 2.96], [5.94, 9.84, 4.23], [1.15, 9.85, 7.49], [3.57, 2.91, 4.52], [7.12, 6.18, 10.35], [7.69, 0.3, 2.0], [9.02, 10.33, 4.71], [0.76, 0.21, 3.77], [8.41, 4.74, 5.19], [2.35, 2.6, 0.96], [10.3, 10.05, 10.17], [9.49, 0.81, 6.97], [6.91, 0.3, 7.69], [10.43, 6.36, 3.81], [4.56, 6.78, 9.06], [5.09, 6.19, 6.25], [0.75, 3.48, 3.75], [7.67, 0.8, 10.23], [9.61, 7.27, 0.1], [0.06, 3.73, 6.73], [9.57, 4.47, 9.38], [10.53, 4.31, 1.18], [6.13, 4.7, 3.37], [5.16, 6.4, 1.44]]}}, "density": {"method": "The volume that VASP's r²SCAN+rVV10 gave after the learned potential's quench.", "known_error": "It was 4% from the measured density (root mean square) in 45 oxide glasses and dense films.", "g_per_cm3": 8.19}, "thermal_conductivity": {"method": "Calculated by the harmonic theory of Allen and Feldman, in r²SCAN+rVV10 without spin, by our plane-wave PAW DFT code. That relaxed the cell's atoms again at its volume, to 0.003 eV/Å, and found its force constants by perturbation theory, at 500 eV and Γ. They were interpolated to 4×4×4 wavevectors, with the long-ranged forces of the Born charges. A mode's diffusivity sums its couplings to the others by the heat flux, and we gave that sum's delta function a Gaussian's standard deviation of 1.3 meV, which is four spacings of the lower half of the modes. The modes have Bose–Einstein statistics, and the structure is frozen at every temperature. Anharmonicity, the long free paths of sound waves, any electrons' heat and a film's interfaces are left out.", "known_error": "It usually reads low, and it failed its check on films. For about 55 bulk oxide glasses at room temperature, it gave a median 0.8 of the measured value, and 0.65 to 1.1 for eight in ten. About a quarter of those were measured as diffusivities, which we multiplied by our own heat capacities. For 19 oxide and nitride films the median was 0.8 too, but that range was 0.5 to 1.6, and it predicted the changes between one laboratory's films no better than assuming none. In–Zn and In–Ga–Zn oxides read 0.45 to 0.75, and no oxide of Hf or Zr could be checked. Other temperatures are nearly unchecked, and the cold values can be much lower still, as Si₃N₄'s was at 100 K.", "at_300_k_w_per_m_k": 0.795, "along_x_y_and_z_at_300_k_w_per_m_k": [0.788, 0.78, 0.816], "by_temperature_w_per_m_k": {"100 K": 0.362, "150 K": 0.51, "200 K": 0.631, "250 K": 0.725, "300 K": 0.795, "400 K": 0.886, "500 K": 0.939, "600 K": 0.971}}, "dielectric_response": {"method": "Perturbation theory in r²SCAN+rVV10 by our DFT code, on a shifted 2×2×2 mesh, with the ions' part from the harmonic modes at Γ. One soft mode can dominate that part in a cell.", "known_error": "These weren't themselves checked against measurements. In 356 oxide cells both constants were a median 2% above those of a method in VASP, whose static constant erred by about 25% against measured oxides. That one was 1.6 to 1.8 times too high for five of nine films with much La or Zr, and only 0.4 to 0.6 of the four highest measured constants, those of Nb₂O₅, SrTa₂O₆, LaLuO₃ and a bismuth borate.", "electronic_dielectric_constant": 4.73, "static_dielectric_constant": 20.2, "mean_born_charges_e": {"Al": 2.88, "Hf": 4.83, "N": -2.95, "O": -2.49}}, "run_times": ["r²SCAN+rVV10 relaxation, perturbation theory with a field and Allen–Feldman sums in our DFT code (99 atoms): 664 s on 16 vCPUs (AMD EPYC)."]}